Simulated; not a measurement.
{"material": "amorphous As₄₅Te₃₂Se₂₃", "family": "infrared chalcogenide glasses", "design": {"base": "As", "second": "Se", "second_percent": 23, "third": "Te", "third_percent": 32, "fourth": null, "fourth_percent": 0}, "nominal_atomic_percent": {"As": 45.0, "Se": 23.0, "Te": 32.0}, "method": "One cell of this glass, which learned potentials quenched from the melt and DFT then relaxed. One cell's values scatter about the glass's. The melts were cooled under a load, which was chosen to bring six trial glasses near their measured densities. So fast a quench leaves more disorder than a real glass has, and the composition may really crystallise or unmix. VASP then calculated the cells in r²SCAN+rVV10 at one k-point, without spin. A cell counts as relaxed if no force is over 0.15 eV/Å. A learned potential proposes how the ions follow a strain or a field, and directions in which it slides are pinned. That can leave one cell's modulus a fifth too high. The moduli are Voigt's averages, an upper bound. Neighbours are counted within 0.4 Å of the sum of their covalent radii but not across four-membered rings, and their means are over the atoms. The mean bond length averages each kind of bond's median. The formation energy is from the elements' crystals and molecules, whose runs had their own cutoff and k-meshes, with no correction. The electrons' responses are plain r²SCAN's. The spectrum is of independent electrons on a finer mesh, with the empty bands raised by HSE06's shift. Tauc's line is fitted where α is 100,000 to 400,000 per cm. The index is at 1550 nm, from that spectrum alone. The index leaves out the defects' absorption, below the Tauc gap or under 0.25 eV in r²SCAN. A nearly gapless cell's index can be a fifth from the others'.", "check_against_measurements": {"summary": "Against measurements on chalcogenide films and glasses, this method's mean error, and its root-mean-square error in a change, were: density 3% low and 4% (32 cases, and 1 with no value); Young's modulus 14% low and 20% (32 cases); index 7% high and 11% (18 cases); dielectric constant κ 4% high and 24% (8 cases, and 2 with no value); Tauc gap 22% low and 29% (27 cases). Over amorphous materials of all sorts, they were 1% high and 2% for 50 bond lengths, and 1% high and 13% for 53 coordination numbers. Between like materials the Tauc gap did no better than predicting no change. There were too few cases to judge dielectric constant κ. No formation energy or thermal conductivity was compared.", "properties": {"density": {"bar": "met", "least_change_taken_as_resolved": "10%"}, "Young's modulus": {"bar": "missed, with an error in a change of 20%, against a bar of 13% and 44% for predicting no change", "least_change_taken_as_resolved": "22%"}, "refractive index": {"bar": "missed, with an error in a change of 11%, against a bar of 3.5% and 22% for predicting no change", "least_change_taken_as_resolved": "13%"}, "mean bond length": {"bar": "missed, with an error in a change of 2.7% among films, against a bar of 2% and 22% for predicting no change", "least_change_taken_as_resolved": "4%"}, "mean coordination number": {"bar": "missed, with an error in a change of 13% (15% among films), against a bar of 10% and 69% for predicting no change", "least_change_taken_as_resolved": "17%"}}, "failed": {"Tauc gap, between like materials": "an error in a change of 29%, against a bar of 9% and 24% for predicting no change"}}, "atoms_in_the_cell": {"As": 46, "Se": 23, "Te": 33}, "density_g_per_cm3": 4.893, "youngs_modulus_gpa": 16.382, "mean_coordination": 2.471, "mean_bond_length_angstrom": 2.554, "formation_energy_ev_per_atom": 0.067, "bulk_modulus_gpa": 13.16, "shear_modulus_gpa": 6.337, "failures": [], "structure_from_the_learned_potential": {"cubic_cell_side_angstrom": 14.51, "positions_angstrom": {"As": [[12.672, 12.763, 14.501], [12.624, 5.762, 3.976], [12.265, 0.55, 9.442], [8.963, 4.007, 4.005], [3.739, 8.76, 10.548], [13.495, 2.103, 7.91], [3.76, 1.373, 12.886], [4.314, 8.781, 7.126], [2.112, 10.645, 10.906], [9.686, 13.096, 9.575], [8.248, 5.128, 9.903], [10.527, 5.357, 6.277], [11.358, 13.328, 12.512], [3.144, 2.574, 5.007], [12.114, 9.261, 0.004], [9.183, 5.642, 12.158], [2.758, 0.982, 0.636], [4.497, 4.391, 7.739], [3.782, 10.413, 3.262], [4.245, 5.045, 13.413], [0.591, 9.159, 1.878], [7.948, 9.778, 5.33], [6.479, 3.588, 10.728], [10.046, 2.061, 5.089], [9.023, 7.746, 4.412], [11.003, 4.065, 11.62], [10.218, 10.853, 0.271], [9.174, 3.187, 1.695], [6.764, 12.785, 7.557], [2.37, 14.17, 11.809], [10.642, 7.645, 11.77], [5.339, 3.637, 1.714], [3.158, 4.757, 1.153], [1.719, 14.113, 5.905], [5.387, 9.979, 12.541], [12.78, 6.453, 11.313], [4.039, 13.955, 9.994], [11.34, 1.903, 1.957], [7.524, 14.325, 9.383], [1.044, 7.973, 3.996], [8.49, 11.223, 8.534], [6.721, 12.991, 4.033], [3.886, 8.678, 14.144], [10.333, 8.157, 9.359], [13.743, 7.006, 7.223], [12.162, 3.918, 13.829]], "Se": [[1.114, 1.354, 4.402], [14.072, 8.45, 10.789], [10.721, 14.253, 7.742], [6.119, 3.55, 13.93], [4.594, 1.407, 2.101], [10.127, 3.176, 7.225], [8.519, 6.637, 6.471], [2.343, 3.478, 7.161], [8.155, 11.133, 3.35], [12.165, 2.662, 4.121], [2.853, 12.071, 9.094], [5.463, 9.985, 8.769], [13.545, 5.886, 13.531], [12.805, 9.739, 2.291], [7.951, 13.979, 5.851], [3.398, 8.048, 3.353], [13.997, 3.739, 9.508], [13.968, 5.022, 5.879], [1.756, 11.31, 2.406], [1.544, 3.0, 1.11], [9.934, 11.374, 12.462], [5.377, 6.845, 0.063], [2.505, 8.044, 8.556]], "Te": [[14.145, 0.411, 14.409], [6.887, 7.359, 9.348], [2.172, 7.481, 12.524], [6.05, 2.361, 8.407], [13.84, 10.801, 13.252], [11.638, 5.922, 8.609], [4.346, 0.46, 5.942], [8.527, 8.775, 0.433], [12.497, 8.222, 5.269], [7.425, 8.417, 11.883], [6.96, 6.979, 2.932], [13.88, 1.94, 12.013], [6.662, 3.169, 4.853], [2.929, 11.944, 13.085], [14.097, 13.159, 9.317], [10.445, 13.977, 2.6], [10.07, 10.782, 6.539], [13.538, 13.553, 3.13], [5.395, 5.678, 4.803], [9.771, 0.548, 13.756], [6.469, 10.631, 0.405], [4.208, 4.988, 10.33], [2.136, 2.995, 11.528], [7.617, 0.016, 2.131], [10.517, 5.343, 1.003], [3.399, 11.116, 5.887], [12.425, 9.705, 9.131], [6.189, 13.063, 11.258], [0.169, 6.021, 2.358], [9.39, 1.998, 11.444], [13.495, 12.801, 5.745], [0.65, 10.438, 5.97], [1.268, 0.729, 8.331]]}}, "structure_relaxed_by_dft": {"cubic_cell_side_angstrom": 14.759, "positions_angstrom": {"As": [[13.067, 13.21, 14.739], [12.912, 5.886, 4.239], [12.513, 0.57, 9.655], [9.091, 3.915, 4.058], [3.696, 9.035, 10.813], [13.72, 2.09, 8.045], [3.863, 1.488, 12.94], [4.132, 8.969, 7.305], [2.112, 10.952, 11.067], [9.834, 13.336, 9.818], [8.302, 5.196, 10.077], [10.631, 5.331, 6.418], [11.761, 13.611, 12.654], [3.082, 2.723, 5.013], [12.553, 9.478, 0.016], [9.262, 5.619, 12.34], [2.883, 1.238, 0.5], [4.545, 4.342, 7.734], [3.738, 10.598, 3.395], [4.461, 5.332, 13.393], [0.62, 9.304, 1.992], [8.14, 9.891, 5.474], [6.454, 3.649, 10.827], [10.076, 2.017, 5.298], [9.181, 7.847, 4.508], [11.047, 4.002, 11.75], [10.643, 11.08, 0.189], [9.419, 2.937, 1.811], [6.903, 13.052, 7.769], [2.432, 14.503, 11.895], [10.706, 7.625, 11.971], [5.373, 4.004, 1.582], [3.193, 5.081, 0.791], [1.838, 14.407, 5.909], [5.624, 10.225, 12.781], [12.923, 6.508, 11.532], [4.126, 14.248, 10.06], [11.6, 1.722, 2.254], [7.71, 14.617, 9.555], [1.118, 8.097, 4.1], [8.592, 11.433, 8.778], [6.895, 13.068, 4.202], [4.161, 8.879, 14.389], [10.445, 8.13, 9.536], [13.85, 7.006, 7.563], [12.244, 3.805, 13.96]], "Se": [[1.095, 1.43, 4.482], [14.044, 8.645, 11.374], [10.884, 14.497, 8.0], [6.159, 3.707, 14.061], [4.685, 1.773, 1.997], [9.992, 3.22, 7.378], [8.7, 6.741, 6.569], [2.355, 3.476, 7.236], [8.365, 11.243, 3.497], [12.268, 2.515, 4.44], [2.933, 12.348, 9.215], [5.54, 10.098, 8.73], [13.603, 5.822, 13.734], [13.057, 9.763, 2.389], [8.118, 14.119, 6.006], [3.451, 8.213, 3.426], [14.232, 3.789, 9.576], [14.155, 5.051, 6.134], [1.714, 11.477, 2.504], [1.648, 3.268, 0.79], [10.459, 11.57, 12.593], [5.671, 7.018, 14.641], [2.367, 8.346, 8.88]], "Te": [[14.564, 0.55, 14.481], [6.988, 7.478, 9.591], [2.305, 7.806, 12.795], [6.057, 2.33, 8.55], [14.384, 11.121, 13.812], [11.719, 5.86, 8.791], [4.382, 0.559, 5.833], [8.913, 9.11, 0.346], [12.66, 8.238, 5.581], [7.706, 8.79, 11.938], [7.071, 7.099, 3.04], [14.152, 2.032, 12.045], [6.672, 3.212, 4.685], [3.051, 12.276, 13.157], [14.359, 13.437, 9.473], [10.653, 14.074, 2.821], [10.187, 10.965, 6.79], [13.66, 13.574, 3.163], [5.604, 5.793, 4.961], [10.122, 0.463, 13.983], [6.78, 10.86, 0.347], [4.275, 5.077, 10.33], [2.176, 3.054, 11.632], [7.748, 14.661, 2.356], [10.687, 5.103, 1.004], [3.197, 11.308, 5.986], [12.637, 9.599, 9.366], [6.243, 13.358, 11.35], [0.249, 6.084, 2.63], [9.377, 1.951, 11.801], [13.726, 13.043, 5.867], [0.381, 10.683, 6.07], [1.262, 0.678, 8.425]]}}, "run_times": ["melt and quench on a learned NEP in LAMMPS, and an anneal on PET-MAD-S 1.6, 6 runs (98 to 102 atoms): 1,203 to 1,351 s each on 4 vCPUs (AMD EPYC).", "r²SCAN+rVV10 relaxation in VASP, 6 runs (98 to 102 atoms): 671 to 2,013 s each on 16 vCPUs (AMD EPYC).", "r²SCAN response to a field in VASP, 3 runs (98 to 102 atoms): 2,741 to 3,419 s each on 16 vCPUs (AMD EPYC).", "r²SCAN+rVV10 force constants in VASP, 3 runs (98 to 102 atoms): 810 to 1,864 s each on 16 vCPUs (AMD EPYC).", "r²SCAN+rVV10 elastic constants in VASP, 5 runs (98 to 102 atoms): 997 to 1,926 s each on 16 vCPUs (AMD EPYC).", "HSE06 levels in VASP, 4 runs (98 to 102 atoms): 201 to 354 s each on 16 vCPUs (AMD EPYC).", "r²SCAN optical spectrum in VASP, 4 runs (98 to 102 atoms): 667 to 798 s each on 16 vCPUs (AMD EPYC).", "r²SCAN response to a field in VASP, with no result: 131 s on 16 vCPUs (AMD EPYC).", "r²SCAN+rVV10 elastic constants in VASP, with no result: 325 s on 16 vCPUs (AMD EPYC)."]}